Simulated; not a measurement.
{"formula": "SrSc2O4", "space_group": "C2/c", "property": "electric field gradients and quadrupole couplings", "method": {"name": "r²SCAN", "program": "dft", "known_error": "In our tests on 74 crystals, 83 quadrupole couplings of various elements lay typically 10% from the measured ones, and within 25% four times in five, though small ones can be far off."}, "notes": ["The gradients are for atoms at rest. Vzz is the tensor's principal value of largest size. A coupling is the size of eQVzz/h, for the isotope's tabulated quadrupole moment Q (Stone, IAEA, INDC(NDS)-0833, 2021). A site's number counts its element's sites in the structure's order.", "The remaining notes are on the crystal's structure and ground state.", "The gap in r²SCAN is typically 20 to 30% too narrow, by our tests."], "caution": "Some of these results are doubtful; see the notes after them.", "values": {"sites": {"Sr1": {"Vzz_1e21_V_per_m2": 11.0, "asymmetry": 0.09, "isotope": "87Sr", "quadrupole_coupling_size_MHz": 81.3, "highest_NQR_line_MHz": 13.5}, "Sr2": {"Vzz_1e21_V_per_m2": 7.07, "asymmetry": 0.34, "isotope": "87Sr", "quadrupole_coupling_size_MHz": 52.1, "highest_NQR_line_MHz": 8.61}, "Sc1": {"Vzz_1e21_V_per_m2": 3.6, "asymmetry": 0.35, "Vzz_axis": "at 71° to its shortest bond (to O)", "isotope": "45Sc", "quadrupole_coupling_size_MHz": 19.2, "highest_NQR_line_MHz": 4.06}, "Sc2": {"Vzz_1e21_V_per_m2": 2.6, "asymmetry": 0.04, "Vzz_axis": "at 74° to its shortest bond (to O)", "isotope": "45Sc", "quadrupole_coupling_size_MHz": 13.8, "highest_NQR_line_MHz": 2.97}, "Sc3": {"Vzz_1e21_V_per_m2": -1.52, "asymmetry": 0.19, "Vzz_axis": "at 67° to its shortest bond (to O)", "isotope": "45Sc", "quadrupole_coupling_size_MHz": 8.09, "highest_NQR_line_MHz": 1.73}, "O1": {"Vzz_1e21_V_per_m2": -2.68, "asymmetry": 0.43, "isotope": "17O", "quadrupole_coupling_size_MHz": 1.66, "highest_NQR_line_MHz": 0.481}, "O2": {"Vzz_1e21_V_per_m2": -1.64, "asymmetry": 0.99, "isotope": "17O", "quadrupole_coupling_size_MHz": 1.02, "highest_NQR_line_MHz": 0.269}, "O3": {"Vzz_1e21_V_per_m2": -1.2, "asymmetry": 0.72, "isotope": "17O", "quadrupole_coupling_size_MHz": 0.745, "highest_NQR_line_MHz": 0.206}, "O4": {"Vzz_1e21_V_per_m2": 1.18, "asymmetry": 0.91, "isotope": "17O", "quadrupole_coupling_size_MHz": 0.731, "highest_NQR_line_MHz": 0.196}, "O5": {"Vzz_1e21_V_per_m2": -1.13, "asymmetry": 0.89, "isotope": "17O", "quadrupole_coupling_size_MHz": 0.701, "highest_NQR_line_MHz": 0.189}, "O6": {"Vzz_1e21_V_per_m2": 1.11, "asymmetry": 0.76, "isotope": "17O", "quadrupole_coupling_size_MHz": 0.688, "highest_NQR_line_MHz": 0.189}, "O7": {"Vzz_1e21_V_per_m2": -1.44, "asymmetry": 0.89, "isotope": "17O", "quadrupole_coupling_size_MHz": 0.891, "highest_NQR_line_MHz": 0.24}}}, "structure": {"cell": {"a": 9.683, "b": 5.715, "c": 20.298, "beta": 90.32}, "sites": [["Sr", "4e", 0, 0.3787, 0.25], ["Sr", "8f", 0.1645, 0.1195, 0.6453], ["Sc", "8f", 0.0035, 0.3738, 0.4297], ["Sc", "8f", 0.1642, 0.1251, 0.947], ["Sc", "8f", 0.1688, 0.1229, 0.8054], ["O", "4a", 0, 0, 0], ["O", "4e", 0, 0.9498, 0.25], ["O", "8f", 0.0536, 0.336, 0.8756], ["O", "8f", 0.1242, 0.1467, 0.3796], ["O", "8f", 0.1521, 0.45, 0.9974], ["O", "8f", 0.1687, 0.3072, 0.1252], ["O", "8f", 0.2172, 0.3998, 0.7487]], "relaxed_in": "r²SCAN", "starting_structure": "a calculated one from the Alexandria database"}, "ground_state": {"method": "r²SCAN", "program": "dft", "energy_above_hull_meV_per_atom": 29, "magnetic_order": "none"}, "notes_on_the_results": {"notes": ["Where the asymmetry is near 1, Vzz's sign and axis say little.", "The remaining notes are on the crystal's structure and ground state.", "The crystal lies 29 meV per atom above another structure of this formula, one from the Materials Project in space group Pnma."]}, "run_times": {"this_property": ["r²SCAN single point with electric field gradients (42 atoms, 64 k-points): 18 s on 16 vCPUs (AMD EPYC)."]}}